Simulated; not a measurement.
{"formula": "Sr2RuO4", "space_group": "I4/mmm", "property": "sound speeds, the Debye temperature, and rough estimates of the thermal conductivity", "method": {"name": "Christoffel's equation for sound, starting from the crystal as relaxed in optB86b-vdW", "program": "VASP 6.6.1", "run_in": "optB86b-vdW", "by_quantity": ["Debye temperature, longitudinal speed of sound, transverse speed of sound: optB86b-vdW, from the elastic constants"], "in_general": "The elastic constants, from strained cells in the ground state's own method, give the speeds and the Debye temperature. Cahill's model gives the conductivity of a glass, and Slack's formula a rough one for the crystal, with no scattering calculated and the anharmonicity guessed from Poisson's ratio. In our test on 51 measured crystals, with r²SCAN's elastic constants, Slack's was typically off by a factor of 2.6, either way. The ground state's own program gives the stresses. Our own scripts fit the elastic constants to them, and apply the published formulas."}, "values": {"longitudinal_sound_speed_of_a_polycrystal_in_km/s": 6.28, "shear_sound_speed_of_a_polycrystal_in_km/s": 3.34, "Debye_mean_of_the_sound_speeds_in_km/s": 3.71, "highest_sound_speed_in_any_direction_in_km/s": 6.56, "lowest_sound_speed_in_any_direction_in_km/s": 2.96, "acoustic_impedance_of_a_polycrystal_in_MRayl": 37.4, "Debye_temperature_from_the_elastic_constants_in_K": 463, "least_lattice_thermal_conductivity_at_300_K_by_Cahill's_model_in_W/(m_K)": 1.08, "lattice_thermal_conductivity_at_300_K_by_Slack's_formula_in_W/(m_K)": null}, "structure": {"cell": {"a": 3.853, "c": 12.788}, "sites": [["Sr", "4e", 0, 0, 0.3527], ["Ru", "2a", 0, 0, 0], ["O", "4c", 0, 0.5, 0], ["O", "4e", 0, 0, 0.1628]], "relaxed_in": "optB86b-vdW", "starting_structure": "a measured one from the Crystallography Open Database"}, "notes_on_the_results": {"notes": ["Sound, from the elastic constants by VASP's optB86b-vdW: in a polycrystal 6.28 km/s lengthwise and 3.34 in shear, from a bulk modulus of 146 GPa, a shear modulus of 66.3 GPa and a density of 5.95 g/cm³. Its acoustic impedance is 37.4 MRayl.", "The three waves' speeds in km/s are 6.45, 3.27 and 3.19 along a; 6.47, 3.27 and 3.27 along c. Over all directions they range from 2.96 to 6.56.", "Debye temperature: 463 K, from a mean speed of 3.71 km/s, which is over the single crystal's directions and weights the slowest waves most.", "Cahill's model gives 1.08 W/(m K) at 300 K for the conductivity that its lattice would have as a glass, which is roughly the least that it could have.", "In optB86b-vdW it is a metal, whose electrons carry and scatter heat, so Slack's estimate is left out."]}, "run_times": {"this_calculation": ["The learned potential PET-OMat, finite-difference Hessian to precondition DFT's relaxation, 4 runs (7 atoms): 7 to 8 s each on 4 vCPUs (AMD EPYC), summing to 31 s.", "VASP, optB86b-vdW relaxation in a fixed cell for the elastic constants, 4 runs (7 atoms, 18×18×18 k-mesh): from 15 min to 48 min (both of those: 3 steps) on 16 vCPUs, summing to 2.1 h.", "Together these used 34 vCPU-hours."]}}